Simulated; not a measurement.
{"formula": "LaMg", "space_group": "Pm-3m", "property": "orbital make-up of the electronic states", "method": {"name": "r²SCAN, with Löwdin's projections of the states", "program": "our DFT code", "known_error": "In our tests on 61 crystals, our DFT code and VASP agreed within 0.05 eV on a centre and 1 point on a share nine times in ten, but another choice of orbitals often changes a share by 10 to 60% of itself, and typically moves a centre by 0.1 eV, or by 0.3 for an early metal's d and 0.7 for a metal's p."}, "notes": ["Our DFT code projects the states on free atoms' orbitals, made orthogonal by Löwdin's method, and our own script averages over energy, so counts and shares are approximate.", "A shell's centre is the mean energy of the middle 80% of its filled states, over all its element's atoms, and its marks are the means around their 10% and 90% points. Its count includes its share of the bonds, so a formally empty shell has one too.", "Energies are from the Fermi level, and states are counted down to −12 eV, or −17 for La 5d. A shell may have gaps between its marks, so its centre is a mean and needn't be a level. Weight in a distant band can pull a mark far out, and the centre too.", "Densities of states are of both spins, and are converged to about 5%, except beside narrow peaks and in dips. Those at the Fermi level are averaged over about 0.1 eV, so beside a steep edge they take in its tail.", "The rest of the states lies in shells that aren't named, such as most elements' outer s, or in no orbital, as between the atoms. Most metals' empty p shells aren't projected on, so their neighbours' counts and shares take in part of that weight.", "The d shell of La is wide enough to take in part of the neighbours' states, so its weight in the filled states and at the Fermi level can be too high.", "The f shell of La is empty in the free atom, so its count is mixed in from other states, and its weight in the filled states and at the Fermi level depends much on the projection."], "structure": {"cell": {"a": 3.98}, "sites": [["La", "1a", 0, 0, 0], ["Mg", "1b", 0.5, 0.5, 0.5]], "relaxed_in": "r²SCAN", "starting_structure": "a measured one from the Crystallography Open Database"}, "values": {"filled_shells": {"La 5d": {"electrons_per_atom": 2.7, "centre_eV": -1.08, "lower_mark_eV": -2.7, "upper_mark_eV": -0.2}, "La 4f": {"electrons_per_atom": 0.1, "centre_eV": -0.61, "lower_mark_eV": -1.7, "upper_mark_eV": -0.1}}, "states_at_the_fermi_level_per_eV_per_atom": 1.07, "mean_states_per_eV_per_atom_in_ranges_from_the_fermi_level": {"−1.5 to 0 eV": 0.94, "−0.3 to 0 eV": 0.98, "0 to 0.3 eV": 1.03, "0 to 1.5 eV": 1.05}, "shares_at_the_fermi_level_percent": {"La 5d": 78, "La 4f": 6, "the rest": 16}, "states_at_the_fermi_level_per_eV_per_atom_of_its_element": {"La 5d": 1.67, "La 4f": 0.12}}, "ground_state": {"method": "r²SCAN", "program": "our DFT code", "energy_above_hull_meV_per_atom": 0, "magnetic_order": "none"}, "notes_on_the_results": {"notes": ["Within 1.5 eV of the Fermi level the density of states, per eV and atom and averaged over about 0.1 eV, is highest (1.99) at +1.10 eV. Within 1.5 eV of the Fermi level it is lowest (0.22) at +0.65 eV."]}, "run_times": {"this_property": ["Our DFT code, r²SCAN single point with density of states (2 atoms, 9×9×9 k-mesh, 17×17×17 k-mesh for the density of states): 3 s on 4 vCPUs (AMD EPYC)."]}}